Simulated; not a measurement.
{"property": "adsorption energy", "adsorbate": "MoF6", "adsorbate_name": "molybdenum hexafluoride", "adsorbate_formula": "F6Mo", "surface": "Ru(0001), with a quarter layer of O in hcp hollows (2×2)", "series": ["Adsorption of compounds of Mo on Ru(0001), with a quarter layer of O in hcp hollows (2×2), changing the ligands", "Adsorption of the compounds MF6 on Ru(0001), with a quarter layer of O in hcp hollows (2×2), changing the central atom M", "Adsorption of MoF6 on metals with adsorbed O, changing the metal, with its usual cover of O", "Adsorption of MoF6 on the metals, nitrides and oxides that meet in selective deposition, changing the surface", "Adsorption of MoF6 on Ru(0001), changing how the surface is ended"], "definition": "The energy of the slab with one adsorbate, less those of the relaxed clean slab and the free adsorbate, so that a negative one means binding. It has no zero-point, thermal or spin–orbit term.", "method": "Plane-wave PAW DFT, with a dipole correction and Gaussian smearing of 0.2 eV, extrapolated to none. r²SCAN+rVV10 relaxed the slabs at a cutoff of 570 eV with a shifted 2×2 mesh, and their energies are single points with a shifted 3×3 mesh. rev-vdW-DF2 and vdW-DF2 each relaxed the lowest structure and its references again, with no search of its own (so a looser form may be lower in it) and with the slab scaled to its own lattice, at 510 eV (570 for vdW-DF2). The free adsorbate is in a box, at Γ with 0.01 eV of smearing. The DFT code's cutoffs are the middle of a smooth edge, and its single points have its search for lower electronic states. Its runs with the adsorbate are spin-polarised, with a free moment.", "slab": "The slab was cut from the bulk crystal, with 4 atomic layers. The lowest 2 are held at the bulk's places. Its cell has 64 Ru and 4 O, and one adsorbate on one side, which is 0.99 per nm².", "search": "The learned potential PET-MAD with D3 and another learned potential proposed poses from 240 starts and 48 further moves. DFT took a few steps in 11 trials, and went on to relax 5. The search was for the whole molecule, and didn't look for its reactions, whose products may lie much lower. One of DFT's starts was a structure from a separate study on the same slab. Whichever whole structure was lowest was relaxed further, with a tolerance of 0.005 eV/Å. Starts were put in contact, so a barrier may lie between the gas and a structure here.", "known_errors": "This sort of face wasn't checked against measurements. On others r²SCAN+rVV10 mostly bound small adsorbates too strongly, with mean errors of 23% for atoms, radicals and CO on bare metals, 31% for other molecules there and 41% on bare conducting compounds. Against the RPA on its own structures, on Cu, Ru, Mo and TiN, r²SCAN+rVV10 bound molecules more strongly by 0.42 eV on average (44%, in 38 cases), and atoms and radicals by 0.45 eV (12%, in 17). rev-vdW-DF2 did so by 21% and 13%. In 70 random cases, two searches that were at least as thorough as this one differed by over 0.05 eV in five (by up to 1.2 eV, or about 50%), and in a sixth only one of them found a minimum with the molecule whole. So a lower structure is missed in a few per cent or more. In 25 cases, 1.3 to 2 times the area moved the energy by 0.02 eV on average (1%), and 0.19 at most. On ten metallic faces two more held layers moved CO's and O's energies by 0.06 eV on average (2%), and by 0.13 at most.", "adsorption_energy_eV": {"r²SCAN+rVV10": -1.43, "rev-vdW-DF2": -0.92, "vdW-DF2": -1.17}, "agreement": "The 3 functionals agree on the sign. They span 0.51 eV, or 36% of r²SCAN+rVV10's value.", "log10_of_the_desorption_rate_per_s": {"about": "Only an estimate, which takes the binding energy for the barrier. Its prefactor of 1e16 per second is assumed, and could be off by two or three powers of ten. Each 0.1 eV of error in the energy is about another, and r²SCAN+rVV10 mostly binds too strongly, so the true rate is probably higher, and may lie outside the range. A reaction may come first.", "150 °C": {"r²SCAN+rVV10": -1, "range_over_the_functionals": [-1, 5]}, "300 °C": {"r²SCAN+rVV10": 3, "range_over_the_functionals": [3, 8]}}, "in_r²SCAN+rVV10": {"geometry": {"about": "A bond here is a distance within 0.4 Å of the sum of two covalent radii, or 0.3 Å with H.", "binding": "2 of its F are each bonded to 1 Ru of the surface.", "bonds_to_the_surface": {"adsorbate F (which had bonds to 1 Mo) to surface Ru": {"ang": [2.12], "bond_index_ICOBI": [0.2]}, "adsorbate F (which had bonds to 1 Mo) to surface Ru (which had 1 O among its neighbours)": {"ang": [2.26], "bond_index_ICOBI": [0.14]}}, "height_of_its_lowest_F_over_the_outermost_O_ang": 0.96, "its_most_changed_bonds_free_and_adsorbed_ang": {"Mo–F": [[1.829, 2.025], [1.829, 1.995], [1.829, 1.849], [1.829, 1.842]]}, "largest_move_in_the_slab_but_for_H_ang": {"O": 0.12}, "shortest_distance_to_its_periodic_images_ang": 7.57}, "parts_of_the_energy_eV": {"straining_the_slab": 0.11, "straining_the_adsorbate": 0.84, "joining_the_two_in_those_shapes": -2.38}, "rVV10's_term_within_the_whole_eV": -0.41, "bader_charges_e": {"net_on_the_adsorbate's_atoms": -0.77, "at_its_closest_bonds_before_and_after": {"surface Ru": [-0.01, 0.2], "adsorbate F (which had bonds to 1 Mo)": [-0.54, -0.7], "surface Ru (which had 1 O among its neighbours)": [0.24, 0.4]}}, "dipole_of_the_free_adsorbate_debye": 0.0, "work_function_clean_and_covered_eV": [5.29, 6.29], "d_band_centre_of_the_clean_site_from_the_fermi_level_eV": {"Ru": -1.64}, "moments_muB": {"free_adsorbate": 0.0, "clean_slab": 0.0, "slab_with_the_adsorbate": 0.96, "of_which_on_the_adsorbate_by_hirshfeld": 0.94}, "other_relaxed_structures": [{"binding": "Its Mo is bonded to 1 O of the surface; 3 of its F are each bonded to 1 Ru of the surface.", "closest_bonds": ["adsorbate Mo (which had bonds to 6 F) to surface O (which had bonds to 3 Ru), 2.12 Å", "adsorbate F (which had bonds to 1 Mo) to surface Ru, 2.10 Å"], "spin": "Unlike the main structure, this one was calculated without spin, and wasn't tested for a magnetic state.", "energy_from_the_same_zero_eV": -1.28}], "structure": {"about": "In Å, from the slab's nearest atom, with z along the outward normal.", "cell_ang": [[10.788, 0.0, 0.0], [-5.394, 9.343, 0.0], [0.0, 0.0, 28.0]], "adsorbate": ["Mo -0.33 -1.20 3.68", "F -0.90 -2.31 5.04", "F 0.14 0.00 2.12", "F 1.36 -1.87 3.51", "F 0.24 0.08 4.88", "F -0.79 -2.59 2.32", "F -1.99 -0.46 3.46"], "nearest_atoms_of_the_slab": ["Ru 0.00 0.00 0.00", "Ru -1.27 -2.40 0.13", "O -2.79 -1.53 1.13", "O 2.71 -1.55 1.16", "Ru 1.29 -2.40 0.03", "Ru 0.00 -4.61 0.04", "O 0.00 3.10 1.18", "Ru 2.70 0.09 0.04", "Ru 1.43 2.29 0.05", "Ru -1.44 2.30 0.05", "Ru -2.73 0.10 0.04", "Ru -2.71 -4.68 -0.03"]}}, "as_the_other_functionals_relaxed_it": {"rev-vdW-DF2": {"lattice_longer_by_percent": 0.5, "binding": "1 of its F is bonded to 1 Ru of the surface.", "bond_from_its_F_to_Ru_ang": 2.15}, "vdW-DF2": {"lattice_longer_by_percent": 3.6, "binding": "1 of its F is bonded to 1 Ru of the surface.", "bond_from_its_F_to_Ru_ang": 2.21}}, "orbital_levels_from_the_vacuum_eV": {"about": "An empty level within 1.2 eV of the vacuum is left out.", "r²SCAN+rVV10": {"free_adsorbate": {"highest_filled": -11.13, "lowest_empty": -6.26}}}, "runs_below": "They are those on the slab with its adsorbate, and any that ran out of memory. The references' had like inputs, and are left out with their warnings. The first steps were stopped after six on purpose, which the DFT code can call a failure.", "run_times": ["relaxations with a learned potential, and not DFT (75 atoms): 22 s on one shared H100.", "search for poses with the learned potential PET-MAD-S 1.6.0 and D3 (75 atoms): 764 s on 16 vCPUs (AMD EPYC).", "r²SCAN+rVV10 first steps from several poses in the DFT code, 3 runs (75 atoms): 465 to 1,007 s each on 8 vCPUs (Intel Xeon).", "r²SCAN+rVV10 relaxation, 5 runs (75 atoms): 92 to 693 s each on 8 vCPUs (AMD EPYC, AMD EPYC 9755).", "run in the DFT code that needed more memory: 2,903 s on 16 vCPUs (AMD EPYC 9755).", "r²SCAN+rVV10 single point (75 atoms): 2,598 s on 32 vCPUs (AMD EPYC 9755).", "r²SCAN+rVV10 single point (75 atoms): 791 s on 8 vCPUs (AMD EPYC 9755).", "rev-vdW-DF2 relaxation (75 atoms): 938 s on 8 vCPUs (AMD EPYC 9755).", "rev-vdW-DF2 single point (75 atoms): 577 s on 16 vCPUs (AMD EPYC 9755).", "run in the DFT code that needed more memory: 579 s on 8 vCPUs (AMD EPYC 9755).", "vdW-DF2 relaxation (75 atoms): 478 s on 16 vCPUs (AMD EPYC 9755).", "vdW-DF2 single point (75 atoms): 989 s on 16 vCPUs (AMD EPYC 9755)."]}